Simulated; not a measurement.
{"formula": "Sr2RhRuO8", "space_group": "P1", "property": "electric field gradients and quadrupole couplings", "method": {"name": "r²SCAN", "program": "dft", "known_error": "In our tests on 74 crystals, none a known magnet or with a U, 83 quadrupole couplings lay typically 10% from the measured ones, but small ones can be far off, and in four salts with nearly degenerate d orbitals Fe's Mössbauer splittings were mostly 1.6 to 3 times too large."}, "notes": ["The gradients are for atoms at rest. Vzz is the tensor's principal value of largest size. A coupling is the size of eQVzz/h, for the isotope's tabulated quadrupole moment Q (Stone, IAEA, INDC(NDS)-0833, 2021). A site's number counts its element's sites in the structure's order.", "The gradients are those of the magnetic state, whose order, uneven filling of the orbitals or slight distortion can give a site a gradient or an asymmetry that the structure's symmetry forbids. Where it makes a site's atoms differ, the largest is given. An NQR line leaves out the hyperfine field of that order, which would split it.", "The remaining notes are on the crystal's structure and ground state.", "The ground state leaves out spin–orbit coupling, which is strong on Rh and Ru, and can change or remove the moments, and with them the order and any gap.", "r²SCAN can choose the wrong magnetic order, or give one to a crystal that really has none."], "caution": "Some of these results are doubtful; see the notes after them.", "structure": {"cell": {"a": 5.275, "b": 5.995, "c": 6.172, "alpha": 76.57, "beta": 68.54, "gamma": 75.9}, "sites": [["Sr", "1a", 0, 0, 0], ["Sr", "1a", 0.2584, 0.3503, 0.3197], ["Rh", "1a", 0.6307, 0.1909, 0.656], ["Ru", "1a", 0.6192, 0.6839, 0.6522], ["O", "1a", 0.3992, 0.5248, 0.5922], ["O", "1a", 0.4082, 0.1596, 0.9731], ["O", "1a", 0.4079, 0.9822, 0.6015], ["O", "1a", 0.4633, 0.6384, 0.9607], ["O", "1a", 0.8001, 0.234, 0.3279], ["O", "1a", 0.8384, 0.8858, 0.7083], ["O", "1a", 0.8665, 0.3596, 0.7115], ["O", "1a", 0.8716, 0.6943, 0.3662]], "relaxed_in": "r²SCAN", "starting_structure": "a calculated one from the Alexandria database"}, "values": {"sites": {"Sr1": {"Vzz_1e21_V_per_m2": -5.5, "asymmetry": 0.87, "isotope": "87Sr", "quadrupole_coupling_size_MHz": 40.6, "highest_NQR_line_MHz": 6.33}, "Sr2": {"Vzz_1e21_V_per_m2": -6.08, "asymmetry": 0.36, "isotope": "87Sr", "quadrupole_coupling_size_MHz": 44.8, "highest_NQR_line_MHz": 7.4}, "Rh": {"Vzz_1e21_V_per_m2": -6.37, "asymmetry": 0.61}, "Ru": {"Vzz_1e21_V_per_m2": 7.37, "asymmetry": 0.13, "isotope": "101Ru", "quadrupole_coupling_size_MHz": 82.0, "highest_NQR_line_MHz": 24.5}, "O1": {"Vzz_1e21_V_per_m2": 6.26, "asymmetry": 0.77, "Vzz_axis": "at 54° to its shortest bond (to Ru)", "isotope": "17O", "quadrupole_coupling_size_MHz": 3.87, "highest_NQR_line_MHz": 1.06}, "O2": {"Vzz_1e21_V_per_m2": 4.81, "asymmetry": 0.17, "Vzz_axis": "towards a neighbouring Rh", "isotope": "17O", "quadrupole_coupling_size_MHz": 2.98, "highest_NQR_line_MHz": 0.888}, "O3": {"Vzz_1e21_V_per_m2": -5.6, "asymmetry": 0.85, "Vzz_axis": "at 89° to its shortest bond (to Ru)", "isotope": "17O", "quadrupole_coupling_size_MHz": 3.46, "highest_NQR_line_MHz": 0.938}, "O4": {"Vzz_1e21_V_per_m2": 6.28, "asymmetry": 0.97, "Vzz_axis": "at 45° to its shortest bond (to Ru)", "isotope": "17O", "quadrupole_coupling_size_MHz": 3.89, "highest_NQR_line_MHz": 1.03}, "O5": {"Vzz_1e21_V_per_m2": 4.51, "asymmetry": 0.3, "Vzz_axis": "towards a neighbouring Rh", "isotope": "17O", "quadrupole_coupling_size_MHz": 2.79, "highest_NQR_line_MHz": 0.823}, "O6": {"Vzz_1e21_V_per_m2": -10.9, "asymmetry": 0.95, "Vzz_axis": "at 90° to its shortest bond (to Rh)", "isotope": "17O", "quadrupole_coupling_size_MHz": 6.75, "highest_NQR_line_MHz": 1.8}, "O7": {"Vzz_1e21_V_per_m2": -10.5, "asymmetry": 0.84, "Vzz_axis": "at 90° to its shortest bond (to Rh)", "isotope": "17O", "quadrupole_coupling_size_MHz": 6.49, "highest_NQR_line_MHz": 1.76}, "O8": {"Vzz_1e21_V_per_m2": 6.0, "asymmetry": 0.83, "Vzz_axis": "at 39° to its shortest bond (to Ru)", "isotope": "17O", "quadrupole_coupling_size_MHz": 3.72, "highest_NQR_line_MHz": 1.01}}}, "ground_state": {"method": "r²SCAN", "program": "dft", "energy_above_hull_meV_per_atom": 117, "magnetic_order": "antiferromagnetic"}, "notes_on_the_results": {"notes": ["By Löwdin's projections, O4's p orbital along the axis of Vzz holds 1.44 electrons, and the two across it 1.60 each on average; O6's p orbital along the axis of Vzz holds 1.76 electrons, and the two across it 1.52 each on average; O7's p orbital along the axis of Vzz holds 1.77 electrons, and the two across it 1.54 each on average. These counts move charge from anions to cations, so they compare only between sites with like neighbours, and to about 0.03 electron. In our tests such counts followed large changes of a gradient, but not always those of about 10%.", "Where the asymmetry is near 1, Vzz's sign and axis say little.", "The remaining notes are on the crystal's structure and ground state.", "The crystal's relaxation began in space group P-1 with 12 atoms in the primitive cell, and didn't keep that symmetry.", "Against the structure on which the magnetic orders were first compared, the lowest one's relaxation strains the crystal by up to 1.7% and shifts atoms by up to 0.24 Å.", "Without a U, the gap in r²SCAN of a compound with moments on an open d shell can be several times too narrow."]}, "run_times": {"this_property": ["r²SCAN single point with electric field gradients (24 atoms, 112 k-points, spin-polarised): 57 s on 16 vCPUs (AMD EPYC).", "r²SCAN single point (24 atoms, 112 k-points, spin-polarised): 83 s on 16 vCPUs (AMD EPYC).", "Together these used 37 vCPU-minutes."]}}